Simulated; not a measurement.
{"formula": "Sc6TeO12", "space_group": "R-3", "property": "point defect", "of": {"defect": "interstitial H"}, "method": {"name": "DD-RSH-CAM supercell at one k-point, with the atoms held where r²SCAN left them after a search in PBEsol, and corrected for its size", "program": "VASP 6.6.1, with our DFT code for the band gap and the permittivities, and pydefect 0.10.1 for the correction"}, "notes": ["Charges from +1 to −1 were calculated, in a supercell of 114 atoms whose images lie 11.1 Å apart. There, at one mean-value k-point, away from Γ, VASP relaxed twelve defect structures with PBEsol, and then, with r²SCAN, the best at each charge that the defect held. A relaxation stops, often at its first step in the second functional, once it is predicted to gain under 4 meV more in the first or 8 meV in the second, and that gain is counted. One that runs out of steps may have up to 50 meV left. The size correction (after Kumagai and Oba) uses a static permittivity of 17.1 to 18.2 by axis.", "Only its likeliest places were calculated, so a lower one may have been missed. Only the nearest neighbours are listed, so longer bonds may be left out.", "In our tests on nine oxides of Zn, Cd or main-group metals, DD-RSH-CAM's gap was always wider than the measured one, by 0.7 eV on average. So this gap may be too wide, and levels may lie nearer one edge or both than is given.", "The remaining notes are on the crystal's structure and ground state.", "The gap in r²SCAN is typically 20 to 30% too narrow, by our tests."], "values": {"host_band_gap_eV": 6.68, "stable_charges": [1, -1], "transition_levels": [{"charges": "+1/-1", "above_valence_band_eV": 4.77, "below_conduction_band_eV": 1.91}]}, "structure": {"cell": {"a": 9.253, "c": 8.734}, "sites": [["Sc", "18f", 0.0342, 0.2491, 0.64], ["Te", "3a", 0, 0, 0], ["O", "18f", 0.0252, 0.2182, 0.3959], ["O", "18f", 0.0286, 0.1881, 0.8821]], "relaxed_in": "r²SCAN", "starting_structure": "a calculated one from the Materials Cloud three-dimensional crystals database, as copied in the data set Massive Atomic Diversity"}, "ground_state": {"method": "r²SCAN", "program": "our DFT code", "energy_above_hull_meV_per_atom": 0, "magnetic_order": "none"}, "notes_on_the_results": {"notes": ["VASP then ran DD-RSH-CAM on five of the defect's structures and on the perfect cell, with the atoms held. Those are the states that were stable in r²SCAN or might become so, and the hybrid hasn't tested any other charge. The valence-band top is the perfect cell's highest level, moved by r²SCAN's step from its k-point to the true top, and the gap of 6.7 eV is DD-RSH-CAM's by our DFT code. These values leave out spin–orbit coupling, which hardly changes the ground state's gap. DD-RSH-CAM's share of exact exchange falls from 100% at short range to 23% at long range, which is the inverse of the crystal's electronic permittivity, and is half way between at 0.3 Å.", "As the Fermi level rises through the gap, the defect's charge goes from +1 to −1. (+1/−1) lies 4.77 eV above the valence-band top and 1.91 eV below the conduction-band bottom. It takes more than one electron at once (negative U), and there the charge 0 lies 0.65 eV higher.", "Counting from the valence-band top, the study from r²SCAN's energies, in HSE06's gap of 5.4 eV, has (+1/−1) at 3.83 eV. That puts (+1/−1) 1.58 eV below HSE06's conduction-band bottom.", "At a charge of +1, it has 1 O at 0.99 Å. At a charge of −1, it has 1 O at 0.98 Å.", "In r²SCAN the lowest state at a charge of −1 came from the proton's own structure, and lies 0.07 eV below the best from the other starting structures. From +1 to that state the H stays bonded to O, and one Te–O bond lengthens from 1.94 to 2.40 Å."], "on_the_method": {"known_error": "This sort of defect wasn't checked systematically, but donors' levels deeper than 0.1 eV were 0.4 eV from measured ones on average, and anion vacancies' 0.2 eV."}}, "run_times": {"this_property": ["Our DFT code, r²SCAN DFPT permittivity and Born charges with their ground state (19 atoms, 54 k-points, further k-points of its own for the field's response): 12 s on 16 vCPUs (AMD EPYC).", "Our DFT code, RPA@r²SCAN dielectric matrix at one q-point with its ground state (19 atoms, 4 k-points, 901 empty bands, 150 eV screening cutoff): 17 s on 16 vCPUs (AMD EPYC).", "Our DFT code, DD-RSH-CAM single point (19 atoms, 3×3×3 k-mesh): 29 s on 16 vCPUs (AMD EPYC).", "Our DFT code, DD-RSH-CAM's screened stand-in single point with band energies (19 atoms, 3×3×3 k-mesh, bands at 5 k-points): 1.8 min on 16 vCPUs (Intel Xeon).", "Our DFT code, HSE06 single point with band energies (19 atoms, 3×3×3 k-mesh, bands at 5 k-points): 76 s on 16 vCPUs (AMD EPYC).", "Our DFT code, r²SCAN single point with band energies (19 atoms, 100 k-points, bands at 4 k-points): 11 s on 4 vCPUs (AMD EPYC).", "Our DFT code, r²SCAN DFPT Γ-point phonons, permittivity and Born charges with their ground state (19 atoms, 54 k-points, further k-points of its own for the field's response): 33 s on 16 vCPUs (AMD EPYC).", "pydefect, finite-size charge corrections, 22 runs: 2 to 3 s each on 4 vCPUs, summing to 50 s.", "Its runs, timed or not, include those on the perfect crystal, and the semilocal search for the defect's structures."]}}